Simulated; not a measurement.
{"material": "amorphous Al₆₁Hf₃₀Zr₉ oxide", "family": "amorphous high-κ oxides", "design": {"base": "Al", "second": "Zr", "second_percent": 9, "third": "Hf", "third_percent": 30, "fourth": null, "fourth_percent": 0, "nitrogen": 0}, "nominal_atomic_percent": {"Al": 22.63, "Hf": 11.13, "O": 62.89, "Zr": 3.34}, "method": "One cell of this glass, which learned potentials quenched from the melt and DFT then relaxed. One cell's values scatter about the glass's. Springs kept the hot anions from pairing. So fast a quench leaves more disorder than a real glass has, and the composition may really crystallise or unmix. VASP then calculated the cells in r²SCAN+rVV10 at one k-point, without spin. A cell counts as relaxed if no force is over 0.15 eV/Å. A learned potential proposes how the ions follow a strain or a field, and directions in which it slides are pinned. That can leave one cell's modulus a fifth too high. The moduli are Voigt's averages, an upper bound. Neighbours are counted within 1.32 times the cation's usual distance to its three nearest anions, and their means are over the cations. The mean bond length averages each kind of bond's median. The formation energy is from the elements' crystals and molecules, whose runs had their own cutoff and k-meshes, with no correction. The electrons' responses are plain r²SCAN's. The spectrum is of independent electrons on a finer mesh, with the empty bands raised by HSE06's shift. Tauc's line is fitted where α is 30,000 to 200,000 per cm, and no gap is given where it ends well below the cells' lowest transitions. The index is at 633 nm, from ε∞ in a finite field, with that spectrum's dispersion.", "check_against_measurements": {"summary": "Against measurements on dense films and bulk glasses of oxides and oxynitrides, this method's mean error, and its root-mean-square error in a change, were: density 1% low and 5% (45 cases); Young's modulus 18% low and 21% (29 cases); index 1% high and 3% (34 cases); dielectric constant κ 3% low and 37% (76 cases); Tauc gap 13% low and 23% (31 cases, and 1 with no value). Over amorphous materials of all sorts, they were 1% high and 2% for 50 bond lengths, and 1% high and 13% for 53 coordination numbers. No formation energy or thermal conductivity was compared.", "properties": {"density": {"bar": "met", "least_change_taken_as_resolved": "12%"}, "Young's modulus": {"bar": "missed, with an error in a change of 21% (23% among films), against a bar of 11% and 64% for predicting no change", "least_change_taken_as_resolved": "26%"}, "refractive index": {"bar": "missed, with an error in a change of 4.1% among films, against a bar of 3.5% and 19% for predicting no change", "least_change_taken_as_resolved": "7%"}, "dielectric constant κ": {"bar": "missed, with an error in a change of 37% (45% among films), against a bar of 15% and 90% for predicting no change", "least_change_taken_as_resolved": "57%"}, "Tauc gap": {"bar": "missed, with an error in a change of 23%, against a bar of 9% and 39% for predicting no change", "least_change_taken_as_resolved": "26%"}, "mean bond length": {"bar": "missed, with an error in a change of 2.7% among films, against a bar of 2% and 22% for predicting no change", "least_change_taken_as_resolved": "4%"}, "mean coordination number": {"bar": "missed, with an error in a change of 13% (15% among films), against a bar of 10% and 69% for predicting no change", "least_change_taken_as_resolved": "17%"}}}, "atoms_in_the_cell": {"Al": 22, "Hf": 11, "O": 61, "Zr": 3}, "density_g_per_cm3": 5.83, "youngs_modulus_gpa": 145.629, "mean_coordination": 5.222, "mean_bond_length_angstrom": 1.945, "formation_energy_ev_per_atom": -3.407, "bulk_modulus_gpa": 130.85, "shear_modulus_gpa": 55.393, "failures": [], "structure_from_the_learned_potential": {"cubic_cell_side_angstrom": 10.294, "positions_angstrom": {"Al": [[6.724, 1.494, 4.652], [4.291, 6.64, 9.7], [4.57, 8.802, 0.845], [0.715, 5.266, 9.417], [9.553, 1.247, 9.862], [3.537, 5.898, 3.317], [7.438, 7.386, 10.113], [9.702, 0.744, 4.198], [0.201, 3.652, 1.692], [1.254, 0.414, 1.569], [6.259, 8.795, 3.213], [3.998, 0.999, 3.359], [6.062, 7.134, 7.565], [1.686, 7.403, 1.063], [8.242, 6.042, 2.515], [5.847, 6.648, 4.682], [6.165, 2.555, 7.216], [1.139, 4.582, 4.805], [5.406, 9.595, 6.064], [6.702, 0.748, 1.026], [3.08, 8.603, 3.584], [8.813, 3.63, 4.349]], "Hf": [[3.972, 3.571, 5.194], [7.776, 10.16, 8.023], [9.245, 8.782, 2.411], [7.952, 3.922, 10.252], [2.754, 6.785, 6.619], [5.903, 4.13, 2.38], [0.458, 2.399, 7.124], [2.998, 3.952, 8.145], [10.163, 7.954, 5.419], [3.069, 3.59, 1.088], [2.358, 0.116, 5.905]], "O": [[1.19, 6.263, 5.361], [7.096, 6.345, 8.724], [7.953, 0.551, 10.072], [6.121, 1.242, 8.449], [9.51, 2.681, 0.494], [0.08, 3.825, 3.564], [1.542, 2.318, 1.62], [7.617, 4.574, 3.536], [9.136, 4.818, 1.484], [4.31, 2.69, 2.544], [4.655, 8.558, 2.543], [6.747, 2.555, 1.207], [0.657, 7.043, 9.91], [3.963, 9.759, 4.741], [3.882, 5.028, 6.57], [6.354, 8.835, 7.492], [6.75, 6.987, 3.156], [1.538, 8.958, 4.614], [4.027, 9.983, 7.176], [5.063, 0.122, 0.313], [5.793, 0.709, 3.412], [9.497, 6.886, 7.025], [2.021, 1.213, 7.627], [3.225, 1.734, 4.811], [1.849, 3.608, 6.143], [2.625, 4.492, 3.858], [1.401, 4.817, 0.82], [1.621, 8.473, 7.14], [8.452, 7.317, 1.227], [8.374, 1.925, 4.263], [6.704, 0.617, 6.151], [8.486, 8.577, 9.217], [9.375, 3.96, 6.011], [2.427, 7.117, 2.642], [1.09, 3.514, 8.727], [4.2, 5.198, 1.797], [6.032, 2.945, 5.404], [5.083, 5.053, 4.106], [9.21, 1.554, 8.131], [7.328, 9.628, 2.037], [0.548, 1.181, 5.433], [3.875, 7.096, 4.732], [10.028, 0.542, 2.497], [0.616, 0.127, 9.992], [3.186, 7.874, 0.162], [4.362, 7.13, 7.978], [3.414, 2.476, 9.769], [9.47, 9.448, 7.043], [9.439, 7.059, 3.617], [6.151, 8.468, 4.946], [9.047, 9.417, 4.389], [2.805, 0.002, 2.421], [3.879, 4.939, 9.659], [6.64, 6.159, 6.205], [4.365, 2.626, 7.302], [1.899, 5.765, 8.108], [9.295, 4.955, 9.038], [5.678, 7.651, 0.068], [0.772, 8.807, 1.589], [7.164, 3.682, 8.144], [6.741, 5.173, 0.922]], "Zr": [[4.193, 0.942, 8.747], [0.174, 8.63, 8.672], [8.311, 5.312, 7.283]]}}, "structure_relaxed_by_dft": {"cubic_cell_side_angstrom": 10.273, "positions_angstrom": {"Al": [[6.701, 1.518, 4.53], [4.296, 6.568, 9.762], [4.53, 8.794, 0.832], [0.691, 5.247, 9.368], [9.459, 1.251, 9.918], [3.507, 5.932, 3.314], [7.411, 7.241, 10.174], [9.712, 0.745, 4.21], [0.208, 3.675, 1.697], [1.271, 0.456, 1.541], [6.306, 8.566, 3.129], [4.008, 1.085, 3.227], [6.028, 7.108, 7.591], [1.664, 7.317, 1.07], [8.318, 6.018, 2.58], [5.807, 6.604, 4.709], [6.159, 2.437, 7.123], [1.15, 4.577, 4.822], [5.426, 9.566, 5.988], [6.614, 0.8, 1.229], [3.132, 8.63, 3.587], [8.812, 3.589, 4.349]], "Hf": [[3.981, 3.593, 5.165], [7.728, 10.082, 8.121], [9.283, 8.758, 2.439], [7.919, 3.913, 10.207], [2.751, 6.793, 6.662], [5.903, 4.259, 2.33], [0.415, 2.372, 7.159], [2.98, 3.884, 8.09], [10.179, 7.966, 5.517], [3.074, 3.637, 1.026], [2.438, 0.243, 5.818]], "O": [[1.213, 6.253, 5.389], [7.077, 6.299, 8.709], [7.858, 0.574, 10.174], [6.082, 1.16, 8.393], [9.48, 2.706, 0.518], [0.093, 3.828, 3.571], [1.554, 2.358, 1.592], [7.624, 4.541, 3.539], [9.117, 4.822, 1.48], [4.284, 2.803, 2.463], [4.674, 8.518, 2.524], [6.716, 2.655, 1.195], [0.623, 7.007, 9.873], [4.086, 9.877, 4.628], [3.86, 5.018, 6.554], [6.346, 8.796, 7.42], [6.705, 6.811, 3.134], [1.666, 8.975, 4.69], [4.002, 9.886, 7.09], [5.021, 0.14, 0.341], [5.826, 0.941, 3.129], [9.334, 6.787, 6.865], [2.052, 1.217, 7.616], [3.185, 1.799, 4.668], [1.834, 3.576, 6.151], [2.613, 4.521, 3.85], [1.4, 4.889, 0.83], [1.508, 8.358, 7.216], [8.453, 7.301, 1.295], [8.373, 1.897, 4.22], [6.635, 0.664, 6.059], [8.434, 8.525, 9.286], [9.349, 3.853, 6.03], [2.403, 7.163, 2.677], [1.073, 3.482, 8.744], [4.184, 5.325, 1.747], [6.024, 2.958, 5.324], [5.042, 5.054, 4.084], [9.153, 1.502, 8.172], [7.355, 9.57, 2.129], [0.549, 1.185, 5.46], [3.9, 7.129, 4.749], [10.058, 0.541, 2.515], [0.605, 0.208, 10.006], [3.164, 7.824, 0.176], [4.344, 7.087, 8.035], [3.419, 2.441, 9.719], [9.434, 9.392, 7.129], [9.453, 7.046, 3.644], [6.193, 8.427, 4.873], [9.121, 9.392, 4.43], [2.826, 0.019, 2.36], [3.881, 4.868, 9.624], [6.535, 6.103, 6.227], [4.355, 2.562, 7.211], [1.906, 5.708, 8.105], [9.257, 4.931, 8.978], [5.669, 7.646, 0.088], [0.775, 8.779, 1.509], [7.119, 3.583, 8.106], [6.748, 5.266, 0.824]], "Zr": [[4.152, 0.893, 8.707], [0.188, 8.68, 8.793], [8.213, 5.231, 7.235]]}}, "run_times": ["melt and quench on the learned potential PET-MAD-S 1.6 (with VASP's single points, to correct its pressure), 6 runs (97 to 102 atoms): 7,109 to 8,109 s each on 4 vCPUs (AMD EPYC).", "r²SCAN+rVV10 relaxation in VASP, 6 runs (97 to 102 atoms): 362 to 947 s each on 16 vCPUs (AMD EPYC, Intel Xeon).", "r²SCAN response to a field in VASP, 4 runs (97 to 102 atoms): 621 to 2,028 s each on 16 vCPUs (AMD EPYC, Intel Xeon).", "r²SCAN+rVV10 force constants in VASP, 4 runs (97 to 102 atoms): 512 to 631 s each on 16 vCPUs (AMD EPYC, Intel Xeon).", "r²SCAN+rVV10 elastic constants in VASP, 6 runs (97 to 102 atoms): 672 to 2,283 s each on 16 vCPUs (AMD EPYC, Intel Xeon).", "HSE06 levels in VASP, 4 runs (97 to 102 atoms): 154 to 239 s each on 16 vCPUs (AMD EPYC, Intel Xeon).", "r²SCAN optical spectrum in VASP, 4 runs (97 to 102 atoms): 417 to 863 s each on 16 vCPUs (AMD EPYC)."]}